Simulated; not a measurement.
{"formula": "ScInSn2Cl8", "space_group": "P-1", "property": "electric field gradients and quadrupole couplings", "method": {"name": "r²SCAN+rVV10", "program": "dft", "known_error": "In our tests on 74 crystals, 83 quadrupole couplings of various elements lay typically 10% from the measured ones, and within 25% four times in five, though small ones can be far off."}, "notes": ["The gradients are for atoms at rest. Vzz is the tensor's principal value of largest size. A coupling is the size of eQVzz/h, for the isotope's tabulated quadrupole moment Q (Stone, IAEA, INDC(NDS)-0833, 2021). A site's number counts its element's sites in the structure's order.", "Spin–orbit coupling is left out, which can move the gradients at and beside In and Sn. In our tests it moved some heavy elements' by next to nothing, and Bi's in Bi₂Se₃ by over half.", "The remaining notes are on the crystal's structure and ground state.", "The gap of a halide in r²SCAN+rVV10 is typically 25 to 35% too narrow, by our tests."], "caution": "Some of these results are doubtful; see the notes after them.", "structure": {"cell": {"a": 5.988, "b": 6.919, "c": 8.119, "alpha": 92.72, "beta": 105.31, "gamma": 93.51}, "sites": [["Sc", "1a", 0, 0, 0], ["In", "1b", 0, 0, 0.5], ["Sn", "2i", 0.5308, 0.5761, 0.7652], ["Cl", "2i", 0.2091, 0.218, 0.8526], ["Cl", "2i", 0.1543, 0.7156, 0.8824], ["Cl", "2i", 0.3469, 0.0521, 0.2633], ["Cl", "2i", 0.2477, 0.5977, 0.47]], "relaxed_in": "r²SCAN+rVV10", "starting_structure": "a calculated one from the Alexandria database"}, "values": {"sites": {"Sc": {"Vzz_1e21_V_per_m2": 2.25, "asymmetry": 0.66, "isotope": "45Sc", "quadrupole_coupling_size_MHz": 12.0, "highest_NQR_line_MHz": 2.45}, "In": {"Vzz_1e21_V_per_m2": -4.52, "asymmetry": 0.21, "isotope": "115In", "quadrupole_coupling_size_MHz": 84.3, "highest_NQR_line_MHz": 14.0}, "Sn": {"Vzz_1e21_V_per_m2": -14.0, "asymmetry": 0.38}, "Cl1": {"Vzz_1e21_V_per_m2": -7.0, "asymmetry": 0.54, "Vzz_axis": "at 88° to its shortest bond (to Sc)", "isotope": "35Cl", "quadrupole_coupling_size_MHz": 13.8, "highest_NQR_line_MHz": 7.24}, "Cl2": {"Vzz_1e21_V_per_m2": 8.51, "asymmetry": 0.05, "Vzz_axis": "at 23° to its shortest bond (to Sc)", "isotope": "35Cl", "quadrupole_coupling_size_MHz": 16.8, "highest_NQR_line_MHz": 8.41}, "Cl3": {"Vzz_1e21_V_per_m2": 6.73, "asymmetry": 0.91, "Vzz_axis": "at 67° to its shortest bond (to Sc)", "isotope": "35Cl", "quadrupole_coupling_size_MHz": 13.3, "highest_NQR_line_MHz": 7.52}, "Cl4": {"Vzz_1e21_V_per_m2": 9.03, "asymmetry": 0.85, "Vzz_axis": "at 17° to its shortest bond (to Sn)", "isotope": "35Cl", "quadrupole_coupling_size_MHz": 17.8, "highest_NQR_line_MHz": 9.94}}}, "ground_state": {"method": "r²SCAN+rVV10", "program": "dft", "energy_above_hull_meV_per_atom": 46, "magnetic_order": "none"}, "notes_on_the_results": {"notes": ["By Löwdin's projections, Cl1's p orbital along the axis of Vzz holds 1.91 electrons, and the two across it 1.78 each on average; Cl2's p orbital along the axis of Vzz holds 1.72 electrons, and the two across it 1.88 each on average; Cl4's p orbital along the axis of Vzz holds 1.68 electrons, and the two across it 1.86 each on average. These counts move charge from anions to cations, so they compare only between sites with like neighbours, and to about 0.03 electron. In our tests an imbalance of under 0.2 electron followed the gradient poorly.", "Where the asymmetry is near 1, Vzz's sign and axis say little.", "The remaining notes are on the crystal's structure and ground state.", "The crystal's relaxation moved far from the starting structure."]}, "run_times": {"this_property": ["r²SCAN+rVV10 single point with electric field gradients (12 atoms, 144 k-points): 14 s on 16 vCPUs (Intel Xeon).", "r²SCAN+rVV10 single point (12 atoms, 144 k-points): 19 s on 16 vCPUs (Intel Xeon).", "Together these used 8.8 vCPU-minutes."]}}